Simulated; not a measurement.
{"formula": "Ca2LaNbO6", "space_group": "P2_1/c", "property": "elastic stiffness", "method": {"name": "r²SCAN, from the stresses under strains of about 1% with the atoms relaxed, at 0 K", "program": "dft", "known_error": "In our tests of r²SCAN on semiconductors and insulators without moments, the bulk modulus was typically 6% from the measured one (167 crystals), and the shear modulus 4%, mostly too high (57)."}, "notes": ["The constants are the independent ones, in Voigt's notation, with x along a and y in the plane of a and b.", "The first three moduli are a polycrystal's, as Hill's means of Reuss's and Voigt's bounds, and they give the sound speeds and the Debye temperature. The hydrostatic bulk modulus is a single crystal's, in the limit of zero pressure. The minimum conductivity is Cahill's estimate of what vibrations alone would carry in the same solid fully disordered, at high temperature, and isn't the crystal's.", "An elastically stable crystal can still have unstable vibrations.", "The remaining notes are on the crystal's structure and ground state.", "The crystal lies 68 meV per atom above another structure of this formula, one built by analogy with a form of Ca₂NdNbO₆, in space group Pc.", "In a wide-gap oxide of Ti, V, Nb, Ta, Mo or W, the gap in r²SCAN is typically 0 to 15% below the measured edge of absorption, by our tests."], "structure": {"cell": {"a": 5.643, "b": 5.998, "c": 10.029, "beta": 124.75}, "sites": [["Ca", "4e", 0.244, 0.0496, 0.7332], ["La", "2a", 0, 0, 0], ["Nb", "2d", 0.5, 0, 0.5], ["O", "4e", 0.1541, 0.0779, 0.2774], ["O", "4e", 0.2485, 0.6658, 0.0441], ["O", "4e", 0.4243, 0.2243, 0.087]], "relaxed_in": "r²SCAN", "starting_structure": "a calculated one from the Open Quantum Materials Database"}, "values": {"bulk_modulus_GPa": 133, "shear_modulus_GPa": 62.4, "young_modulus_GPa": 162, "poisson_ratio": 0.3, "elastically_stable": true, "elastic_constants_GPa": {"C11": 218, "C12": 103, "C13": 83.0, "C22": 249, "C23": 76.9, "C33": 208, "C44": 57.0, "C55": 63.3, "C66": 60.7, "C15": 4.0, "C25": 20.0, "C35": -18.6, "C46": 3.5}, "density_g_per_cm3": 4.86, "hydrostatic_bulk_modulus_GPa": 132, "bulk_modulus_bounds_GPa": [132, 133], "shear_modulus_bounds_GPa": [61.1, 63.7], "universal_anisotropy_index": 0.23, "bulk_over_shear_modulus": 2.13, "young_moduli_along_x_y_z_GPa": [162, 184, 160], "linear_compressibilities_along_x_y_z_per_TPa": [2.44, 2.05, 3.08], "longitudinal_sound_speed_km_per_s": 6.67, "transverse_sound_speed_km_per_s": 3.58, "mean_sound_speed_km_per_s": 4.0, "debye_temperature_K": 495, "minimum_lattice_thermal_conductivity_W_per_m_K": 1.3}, "ground_state": {"method": "r²SCAN", "program": "dft", "energy_above_hull_meV_per_atom": 68, "magnetic_order": "none"}, "run_times": {"this_property": ["r²SCAN relaxation in a fixed cell for the elastic constants, 9 runs (20 atoms, 72 k-points): from 5 s (1 step) to 27 s (5 steps) on 16 vCPUs, summing to 2.3 min."]}}